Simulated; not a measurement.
{"formula": "RbTmCl4", "space_group": "C2/c", "property": "electric field gradients and quadrupole couplings", "method": {"name": "r²SCAN+rVV10", "program": "our DFT code", "known_error": "In our tests on 74 crystals, 83 quadrupole couplings of various elements lay typically 10% from the measured ones, and within 25% four times in five, though small ones can be far off."}, "notes": ["The gradients are for atoms at rest. Vzz is the tensor's principal value of largest size. A coupling is the size of eQVzz/h, for the isotope's tabulated quadrupole moment Q (Stone, IAEA, INDC(NDS)-0833, 2021). A site's number counts its element's sites in the structure's order.", "Any hyperfine field from the 4f moments of Tm is left out.", "The remaining notes are on the crystal's structure and ground state.", "Tm is calculated as trivalent, with its 4f electrons held in the core, so their moment and levels are left out. Its PAW file is pslibrary's, regenerated with an added f projector that was set by agreement with VASP.", "Tm's empty 4f level may really lie below the conduction band, and narrow the gap.", "The gap in r²SCAN+rVV10 is usually too narrow, unless a real 4f level lies inside it."], "caution": "The crystal's structure or ground state is in some doubt; see the notes after the results.", "values": {"sites": {"Rb": {"Vzz_1e21_V_per_m2": -3.51, "asymmetry": 0.26, "isotope": "87Rb", "quadrupole_coupling_size_MHz": 11.3, "highest_NQR_line_MHz": 5.73}, "Tm": {"Vzz_1e21_V_per_m2": null}, "Cl1": {"Vzz_1e21_V_per_m2": -4.95, "asymmetry": 0.38, "Vzz_axis": "at 87° to its shortest bond (to Tm)", "isotope": "35Cl", "quadrupole_coupling_size_MHz": 9.78, "highest_NQR_line_MHz": 5.01}, "Cl2": {"Vzz_1e21_V_per_m2": 3.56, "asymmetry": 0.72, "Vzz_axis": "towards a neighbouring Tm", "isotope": "35Cl", "quadrupole_coupling_size_MHz": 7.03, "highest_NQR_line_MHz": 3.81}}}, "structure": {"cell": {"a": 9.45, "b": 14.253, "c": 6.606, "beta": 123.79}, "sites": [["Rb", "4e", 0, 0.3645, 0.25], ["Tm", "4e", 0, 0.9143, 0.25], ["Cl", "8f", 0.2003, 0.0422, 0.2128], ["Cl", "8f", 0.1588, 0.2079, 0.6843]], "relaxed_in": "r²SCAN+rVV10", "starting_structure": "a calculated one from the Alexandria database"}, "ground_state": {"method": "r²SCAN+rVV10", "program": "our DFT code", "energy_above_hull_meV_per_atom": 42, "magnetic_order_without_4f_moments": "none"}, "notes_on_the_results": {"notes": ["In 10²¹ V/m², Vzz comes out as +8.37 (asymmetry 0.65) at Tm. That isn't given as a value, since the 4f electrons are frozen as a round shell, which leaves out their own gradient.", "By Löwdin's projections, Cl1's p orbital along the axis of Vzz holds 1.89 electrons, and the two across it 1.81 each on average; Cl2's p orbital along the axis of Vzz holds 1.80 electrons, and the two across it 1.88 each on average. These counts move charge from anions to cations, so they compare only between sites with like neighbours, and to about 0.03 electron. In our tests an imbalance of under 0.2 electron followed the gradient poorly.", "The remaining notes are on the crystal's structure and ground state.", "The crystal's relaxation moved far from the starting structure."]}, "run_times": {"this_property": ["Our DFT code, r²SCAN+rVV10 single point with electric field gradients (12 atoms, 120 k-points): 13 s on 16 vCPUs (Intel Xeon).", "Our DFT code, r²SCAN+rVV10 single point (12 atoms, 120 k-points): 26 s on 16 vCPUs (Intel Xeon).", "Together these used 10 vCPU-minutes."]}}